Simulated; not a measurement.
{"formula": "LaCu9Sn4", "space_group": "I4/mcm", "property": "electric field gradients and quadrupole couplings", "method": {"name": "r²SCAN", "program": "dft", "known_error": "In our tests on 74 crystals, 83 quadrupole couplings of various elements lay typically 10% from the measured ones, and within 25% four times in five, though small ones can be far off."}, "notes": ["The gradients are for atoms at rest. Vzz is the tensor's principal value of largest size. A coupling is the size of eQVzz/h, for the isotope's tabulated quadrupole moment Q (Stone, IAEA, INDC(NDS)-0833, 2021). A site's number counts its element's sites in the structure's order.", "Spin–orbit coupling is left out, which can move the gradients at and beside Sn. In our tests it moved some heavy elements' by next to nothing, and Bi's in Bi₂Se₃ by over half."], "caution": "Some of these results are doubtful; see the notes after them.", "values": {"sites": {"La": {"Vzz_1e21_V_per_m2": -1.75, "asymmetry": 0.0, "isotope": "139La", "quadrupole_coupling_size_MHz": 8.74, "highest_NQR_line_MHz": 1.87}, "Cu1": {"Vzz_1e21_V_per_m2": 3.62, "asymmetry": 0.66, "Vzz_axis": "at right angles to c", "isotope": "63Cu", "quadrupole_coupling_size_MHz": 19.2, "highest_NQR_line_MHz": 10.3}, "Cu2": {"Vzz_1e21_V_per_m2": -3.07, "asymmetry": 0.04, "Vzz_axis": "at right angles to c", "isotope": "63Cu", "quadrupole_coupling_size_MHz": 16.3, "highest_NQR_line_MHz": 8.17}, "Cu3": {"Vzz_1e21_V_per_m2": -1.18, "asymmetry": 0.16, "Vzz_axis": "at 61° to its shortest bond (to Cu)", "isotope": "63Cu", "quadrupole_coupling_size_MHz": 6.25, "highest_NQR_line_MHz": 3.14}, "Sn": {"Vzz_1e21_V_per_m2": 11.5, "asymmetry": 0.3}}}, "structure": {"cell": {"a": 8.59, "c": 12.358}, "sites": [["La", "4a", 0, 0, 0.25], ["Cu", "4d", 0, 0.5, 0], ["Cu", "16k", 0.0545, 0.2008, 0], ["Cu", "16l", 0.1083, 0.6083, 0.3267], ["Sn", "16l", 0.1848, 0.6848, 0.1265]], "relaxed_in": "r²SCAN", "starting_structure": "a guess, made by putting other elements into another crystal's structure, and relaxing or resizing it with learned potentials"}, "ground_state": {"method": "r²SCAN", "program": "dft", "energy_above_hull_meV_per_atom": 0, "magnetic_order": "none"}, "notes_on_the_results": {"notes": ["At Cu3, a coarser mesh of k-points changes the gradient by 7%.", "By Löwdin's projections, Cu1's d orbitals hold 9.79 electrons, and dxy + dx²−y² − (dxz + dyz)/2 − dz² is +0.03, with z along the axis of Vzz; Cu2's d orbitals hold 9.77 electrons, and dxy + dx²−y² − (dxz + dyz)/2 − dz² is −0.05, with z along the axis of Vzz; Cu3's d orbitals hold 9.76 electrons, and dxy + dx²−y² − (dxz + dyz)/2 − dz² is −0.01, with z along the axis of Vzz. These counts move charge from anions to cations, so they compare only between sites with like neighbours, and to about 0.03 electron. A positive imbalance makes Vzz more positive, but uneven p orbitals, which aren't counted, often outweigh it.", "At La and Sn, a coarser mesh of k-points may change the gradient by up to a quarter, or by 0.04 × 10²¹ V/m² where it is small.", "The remaining notes are on the crystal's structure and ground state.", "Learned potentials relaxed some other structures of this formula and put them higher, and DFT didn't calculate them, so one may still be lower."]}, "run_times": {"this_property": ["r²SCAN single point with electric field gradients, 2 runs (28 atoms): 10 s (5×5×5 k-mesh) and 39 s (6×6×6 k-mesh) on 16 vCPUs.", "r²SCAN single point (28 atoms, 200 k-points): 82 s on 16 vCPUs (Intel Xeon).", "Together these used 35 vCPU-minutes."]}}